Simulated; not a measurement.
{"formula": "DyOF", "space_group": "R-3m", "property": "point defect", "of": {"defect": "interstitial Dy"}, "method": {"name": "DD-RSH-CAM supercell at one k-point, with the atoms held where r²SCAN left them after a search in PBEsol, and corrected for its size, with the 4f electrons of Dy held in the core, as many as Dy³⁺ has", "program": "VASP 6.6.1, with our DFT code for the band gap and the permittivities, and pydefect 0.10.1 for the correction", "known_error": "This sort of defect wasn't checked systematically, but donors' levels deeper than 0.1 eV were 0.4 eV from measured ones on average, and anion vacancies' 0.2 eV; any level at which the 4f shell of Dy gains or loses an electron is missing, and so is any charge that needs one."}, "notes": ["Charges from +3 to −1 were calculated, in a supercell of 66 atoms whose images lie 10.0 Å apart. There, at one mean-value k-point, away from Γ, VASP relaxed 13 defect structures with PBEsol, and then, with r²SCAN, the best at each charge that the defect held. A relaxation stops, often at its first step in the second functional, once it is predicted to gain under 4 meV more in the first or 8 meV in the second, and that gain is counted. One that runs out of steps may have up to 50 meV left. The size correction (after Kumagai and Oba) uses a static permittivity of 11.8 to 12.5 by axis.", "VASP then ran DD-RSH-CAM on five of the defect's structures and on the perfect cell, with the atoms held. Those are the states that were stable in r²SCAN or might become so, and the hybrid hasn't tested any other charge. The valence-band top is the perfect cell's highest level, moved by r²SCAN's step from its k-point to the true top, and the gap of 8.5 eV is DD-RSH-CAM's by our DFT code. The 4f electrons of Dy are held in the core, so any band edge, level or trapping that they would bring is left out. DD-RSH-CAM's share of exact exchange falls from 100% at short range to 31% at long range, which is the inverse of the crystal's electronic permittivity, and is half way between at 0.3 Å.", "Each charge's spin was chosen at a k-point that splits degenerate levels, and in PBEsol unless another came close there, so a higher one may be the true one. Only its likeliest places were calculated, so a lower one may have been missed. Only the nearest neighbours are listed, so longer bonds may be left out.", "In our tests on nine oxides of Zn, Cd or main-group metals, DD-RSH-CAM's gap was always wider than the measured one, by 0.7 eV on average. So this gap may be too wide, and levels may lie nearer one edge or both than is given.", "The remaining notes are on the crystal's structure and ground state.", "Dy is calculated as trivalent, with its 4f electrons held in the core, so their moment and levels are left out. Its PAW file is pslibrary's, regenerated with an added f projector that was set by agreement with VASP.", "The gap in r²SCAN is usually too narrow, but the 4f levels that are left out, above all Pr's and Tb's, can really lie inside a wide gap, and make the real one narrower still."], "values": {"host_band_gap_eV": 8.49, "stable_charges": [3, 2, 1, 0, -1], "transition_levels": [{"charges": "+3/+2", "above_valence_band_eV": 5.39, "below_conduction_band_eV": 3.1}, {"charges": "+2/+1", "above_valence_band_eV": 5.85, "below_conduction_band_eV": 2.65}, {"charges": "+1/0", "above_valence_band_eV": 6.87, "below_conduction_band_eV": 1.63}, {"charges": "0/-1", "above_valence_band_eV": 7.32, "below_conduction_band_eV": 1.17}]}, "structure": {"cell": {"a": 3.789, "c": 18.845}, "sites": [["Dy", "6c", 0, 0, 0.2417], ["O", "6c", 0, 0, 0.1213], ["F", "6c", 0, 0, 0.3696]], "relaxed_in": "r²SCAN", "starting_structure": "a calculated one from the Materials Project"}, "ground_state": {"method": "r²SCAN", "program": "our DFT code", "energy_above_hull_meV_per_atom": 0, "magnetic_order_without_4f_moments": "none"}, "notes_on_the_results": {"notes": ["As the Fermi level rises through the gap, the defect's charge goes from +3 to +2, then +1, then 0, then −1. (+3/+2) lies 5.39 eV above the valence-band top and 3.10 eV below the conduction-band bottom. (+2/+1) lies 5.85 eV above the valence-band top and 2.65 eV below the conduction-band bottom. (+1/0) lies 6.87 eV above the valence-band top and 1.63 eV below the conduction-band bottom. (0/−1) lies 7.32 eV above the valence-band top and 1.17 eV below the conduction-band bottom.", "Counting from the valence-band top, the study from r²SCAN's energies, in HSE06's gap of 6.7 eV, has (+3/+2) at 4.18 eV; (+2/+1) at 4.55 eV; (+1/0) at 5.47 eV; (0/−1) at 5.83 eV. That puts (+3/+2) 2.48 eV, (+2/+1) 2.11 eV, (+1/0) 1.19 eV and (0/−1) 0.83 eV below HSE06's conduction-band bottom.", "At a charge of +3, it has 2 O at 2.21 Å and 6 F at 2.23 Å. At a charge of +2, with one unpaired electron and 55% of the atoms' spin on one Dy, it has 2 O at 2.26 Å and 6 F at 2.27 Å. At a charge of +1, with two unpaired electrons and 51% of the atoms' spin on one Dy, it has 6 F at 2.30 Å and 2 O at 2.31 Å. At a charge of 0, with one unpaired electron and 49% of the atoms' spin on one Dy, it has 2 O at 2.31 Å and 6 F at 2.31 Å. At a charge of −1, it has 2 O at 2.31 Å and 6 F at 2.32 Å."]}, "run_times": {"this_property": ["Our DFT code, r²SCAN DFPT permittivity and Born charges with their ground state (6 atoms, 108 k-points): 25 s on 4 vCPUs (AMD EPYC).", "Our DFT code, RPA@r²SCAN dielectric matrix at one q-point with its ground state (6 atoms, 4 k-points, 701 empty bands, 150 eV screening cutoff): 6 s on 4 vCPUs (AMD EPYC).", "Our DFT code, DD-RSH-CAM single point (6 atoms, 64 k-points): 9 s on 16 vCPUs (AMD EPYC).", "Our DFT code, DD-RSH-CAM's screened stand-in single point with band energies (6 atoms, 64 k-points, bands at 2 k-points): 16 s on 16 vCPUs (AMD EPYC).", "Our DFT code, r²SCAN single point (6 atoms, 108 k-points): 5 s on 4 vCPUs (Intel Xeon).", "Our DFT code, HSE06 single point with band energies (6 atoms, 64 k-points, bands at 2 k-points): 18 s on 16 vCPUs (AMD EPYC).", "Our DFT code, r²SCAN single point with band energies (6 atoms, 256 k-points, bands at 4 k-points): 9 s on 4 vCPUs (AMD EPYC).", "Our DFT code, r²SCAN DFPT Γ-point phonons, permittivity and Born charges with their ground state (6 atoms, 108 k-points): 36 s on 4 vCPUs (AMD EPYC 9R45).", "pydefect, finite-size charge corrections, 20 runs: 2 to 4 s each on 4 vCPUs, summing to 48 s.", "Its runs, timed or not, include those on the perfect crystal, and the semilocal search for the defect's structures."]}}